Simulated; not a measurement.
{"formula": "MgAu6Zn2", "space_group": "P-3m1", "property": "optical response and colour of a metal", "method": {"name": "r²SCAN", "program": "dft", "known_error": "In our tests on 21 metals, its reflectance near 633 nm missed the measured one by 4 percentage points in the median, but by 19 to 28 in copper, TiN and AuAl₂, and in an earlier test by 38 in VN."}, "notes": ["The spectrum is that of independent particles, without local fields or spin–orbit coupling. The free electrons' damping isn't calculated, but taken as 0.1 eV. The transitions between bands are smeared by 0.1 eV, and their lifetimes, which would smooth peaks and dips, are left out.", "A reflectance is a flat surface's at normal incidence, and the colour is that of its mirror reflection in daylight. They and ε are means over polarisations. The film is free-standing and has that mean ε, and the sunlight is AM1.5G. The sphere is far smaller than the wavelength, and a value for a range is a mean over photon energy.", "r²SCAN puts the filled d bands of Au too high, so any transitions from them begin too low, in a true metal by some tenths of an eV.", "The lowest plasmon is taken as the first energy at which ε₁ rises through zero with an ε₂ under 2, or under 5 if that zero is sharp."], "structure": {"cell": {"a": 4.544, "c": 8.403}, "sites": [["Mg", "1a", 0, 0, 0], ["Au", "2c", 0, 0, 0.3174], ["Au", "2d", "1/3", "2/3", 0.1021], ["Au", "2d", "1/3", "2/3", 0.4476], ["Zn", "2d", "1/3", "2/3", 0.7744]], "relaxed_in": "r²SCAN", "starting_structure": "a calculated one from the Alexandria database"}, "values": {"unscreened_plasma_energy_of_free_electrons_eV": 8.02, "least_unscreened_plasma_energy_over_polarisations_eV": 7.54, "polarisation_of_plasmon_and_onset": "none, as they are those of the mean ε", "lowest_plasmon_eV": null, "interband_onset_eV": null, "reflectance_percent": {"450 nm": 63, "550 nm": 75, "633 nm": 85, "650 nm": 86}, "permittivity_at_633_nm": {"ε1": -18, "ε2": 6.7}, "interband_ε2": {"0.5 eV": 114, "0.75 eV": 49, "1 eV": 21, "1.25 eV": 13, "1.5 eV": 9.8, "2 eV": 5.7, "3 eV": 6.2, "5 eV": 4.5}, "plasmonic_quality_−ε1/ε2_at_633_nm": 2.6, "colour_CIELAB": {"L*": 90, "a*": 3, "b*": 10, "C*": 11}, "sunlight_absorbed_by_an_opaque_piece_percent": 17, "daylight_through_a_10_nm_film_percent": 40, "width_of_hyperbolic_range_eV": 0.0, "absorption_of_a_small_sphere_in_water_um2_per_um3": {"400 to 700 nm": 23, "700 to 1350 nm": 1.3}, "mean_interband_ε2_from_800_to_2500_nm": 33}, "ground_state": {"method": "r²SCAN", "program": "dft", "energy_above_hull_meV_per_atom": 59, "magnetic_order": "none"}, "notes_on_the_results": {"notes": ["The free electrons' plasma energy is 8.02 eV (8.3 across c and 7.5 along c). The mean ε₁ first rises through zero at 6.63 eV, but with an ε₂ of 3.6 that is too damped to count as a plasmon. With such a loss a zero counts only if its width is under a fifth of its energy, and this one's width is more than that energy. The mean ε has no plasmon up to 23 eV.", "The mean ε₂ of the transitions between bands is already over 1 at 0.3 eV, the lowest energy that is looked at, so no onset is given.", "The absorption of a small sphere of it in water has no strong, clear peak between 0.5 and 5 eV, but rises to 91 μm² per μm³ by 5 eV. The sphere's plasmon needs ε₁ near −3.5 and a small ε₂.", "From 6.45 eV to 6.70 eV, ε₁ is negative for one polarisation and positive for another. But to count as hyperbolic it has to be larger in size than ε₂ in both, and no such range is 0.05 eV wide. Within that stretch it comes nearest at 6.59 eV, where ε is −0.12 + 3.6i across c and 0.13 + 3.6i along c."]}, "run_times": {"this_property": ["r²SCAN single point with independent-particle optics (9 atoms, 450 k-points, 123 bands, k·p interpolation between the k-points): 84 s on 4 vCPUs (AMD EPYC)."]}}